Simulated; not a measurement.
{"film": "amorphous In–Ga–Zn oxide (In:Ga:Zn = 2:1:2)", "defect": "one added H", "method": "Plane-wave PAW DFT in VASP 6.6.1, with the potentials In_d, Ga_d_GW, Zn, O and H, at 450 eV, in a periodic amorphous cell of about 72 metal atoms, made self-consistent at the one k-point (¼, ¼, ¼). Each run begins with a rough one in PBEsol, which in a charged cell gives a BRMIX warning, as it starts from neutral atoms. Every run is a single point at a structure that r²SCAN relaxed in our DFT code, in a cell that a learned potential had quenched. A defect's structure is a minimum from a search about one site. It needn't be the lowest there, nor its charge the stable one. The cell has one defect for about 100 O, and a uniform background cancels any charge. Its O are matched to the perfect film's by the least movement, which also names any vacant site, and a distance from the defect is from the nearest of that site and its H. r²SCAN and LAK are meta-GGAs, and HSE06 is a screened hybrid. A shift is a core electron's binding energy, as XPS sees it, less its element's mean in the perfect cell. An initial-state shift has no hole, and is that of the depth of r²SCAN's 1s level, for the metals too. A shift with the hole comes from the cost in total energy of taking an electron from one atom's O 1s, In 3d, Ga 2p or Zn 2p shell and out of the cell, while the valence electrons relax, without spin, and the atoms and the other core electrons are held. That cost less the 1s level's depth is set against its mean over eight O, or two atoms of that metal, drawn at random from the perfect cell, and the difference is added to the initial-state shift. A defect's cell is aligned with the perfect one on the levels of the half of the atoms that lie furthest from the defect. The atoms described are any hydroxyl's O, the nearest metal to any H on metal and, where electrons are trapped, the nearby metal or pair of metals whose spheres gain most s electrons in r²SCAN. Beside an H, those must also match the metals that hold the electrons in our DFT code. If that leaves no O or no metal, the most changed one is added, which is that within 4 Å whose 1s level the defect moves most, up or down. In, Ga and Zn count as bonded to O within 2.65, 2.35 and 2.5 Å, and to H within 2.45, 2.2 and 2.25, and H to O within 1.3.", "film's_making": "The film is modelled by 7 cubic, periodic and stoichiometric cells of 161 atoms, with no surface and no hydrogen of their own. A learned potential cooled each from a melt, at 10 K/ps from 1,900 to 700 K, at no pressure. 1 more of this film's cells was dropped for beginning to crystallise. r²SCAN relaxed the cells to zero pressure, though a cube keeps a shear stress of about 1 GPa, and aged them: it put a vacancy (neutral, and +2) or a proton at each O, or a hydride beside each metal atom, relaxed, undid that and relaxed again, and kept any form that was over 0.04 eV lower with no O–O or metal–metal bond. A wider search can still find lower ones. A sputtered or ALD film isn't made so, and its structure may differ.", "known_errors": "An initial-state shift can have the wrong sign beside a defect: in our first 450 or so defects, r²SCAN's hole added 0.4 to 1.0 eV at a hydroxyl, and took 0.3 to 1.0 eV from a metal with trapped electrons, 0.2 ± 0.1 from a hydride's metal and 0.1 ± 0.2 from an O beside a vacancy. Beside a charged defect that was alone, with no free carriers, the shifts would be roughly 0.2 eV higher for each positive charge and lower for each negative one, which can be 100% of them, and that isn't added. The few drawn atoms leave the zero of the shifts with a hole unsure by about 0.04 eV, or 8% of a shift of 0.5 eV. In five defects' cells, a cutoff of 600 eV or four k-points moved r²SCAN's shifts by at most 0.01 eV, or 2% of their mean size. Between gases, such shifts were within about 5% of those of PySCF with all electrons, though each metal had only two or three gases. No larger cell was tried, and no second code has repeated a film.", "lab_check": "Against hydroxyls' measured O 1s shifts in eight crystalline hydroxides and oxyhydroxides, r²SCAN's were 14% (0.16 eV) off on average, mostly too small, which passes our bar of 25%. LAK's and HSE06's were 12% off. In amorphous InGaZnO₄, ZnGa₂O₄ and ZnAl₂O₄, seven separations of O 1s from a metal's line, less the same in that metal's own oxide, were 92% (0.23 eV) off in r²SCAN, which misses that bar, though the sources themselves scatter by 0.1 to 0.3 eV. The shifts of metal–metal bonds in GaSe and InSe had the right sign and were 33% too small, but are too few for a test. No shift at a vacancy or a hydride was checked.", "series": "XPS shifts: added H atoms in amorphous In–Ga–Zn oxide (In:Ga:Zn = 2:1:2)", "cell": {"name": "cell 6, site 78", "atoms_with_no_defect": "In28 Ga14 Zn28 O91", "side_Å": 12.82, "film's_density_g/cm³": 6.03}, "charge": "−1", "hydrogen_is": "a hydroxyl", "atoms_within_4_Å_of_the_defect_or_described_below,_by_their_numbers_in_this_cell,_xyz_in_Å": "H 161: 0.00 0.00 0.00; O 143: 0.92 0.33 0.17; O 115: -1.45 -0.59 -0.75; Zn 49: 1.74 -0.17 1.83; In 21: -0.82 -0.39 -2.70; O 146: 1.09 0.73 -2.55; In 15: 2.52 -0.57 -1.46; In 14: 1.28 2.50 -1.20; O 74: -2.51 1.53 1.05; Zn 43: -3.02 0.73 -0.69; O 94: -0.84 2.75 -1.37; In 18: -2.11 -2.55 -0.61; O 98: 1.66 -2.44 -1.70; O 78: 0.67 0.75 3.30; In 9: -1.26 3.15 0.64; O 139: 0.89 3.31 0.76; Zn 47: 1.42 2.35 2.37; O 100: 3.09 1.36 1.86; Zn 42: 0.86 -3.75 -0.50; O 75: 0.61 -3.66 1.40; In 3: 4.06 1.37 -0.02", "about_this_form": ["Its H is bonded as at charge +1, and metals nearby trap the two further electrons. Except in Ga-rich films with no In, such forms nearly always lie over their site's form at +1 in HSE06, even with the Fermi level at the conduction edge."], "atoms": [{"line": "O 1s of atom 143", "is": "a hydroxyl's O", "neighbours_(and_how_many_O_each_metal_has)": "Zn at 1.92 Å (4 O), In at 2.46 Å (4 O), In at 2.59 Å (6 O); H at 0.992 Å", "from_the_defect_Å": 0.99, "in_the_perfect_film": "Zn at 2.03 Å (4 O), In at 2.05 Å (4 O), In at 2.20 Å (5 O), In at 2.41 Å (6 O)", "moved_from_there_Å": 1.46, "initial-state_shift_in_r²SCAN_eV": 0.01, "of_which_the_change_from_the_perfect_film_eV": -0.51, "shift_with_the_hole_eV": {"r²SCAN": 0.39, "LAK": 0.48, "HSE06": 0.35}}, {"line": "In 3d of atom 15", "is": "a metal with a share of the trapped electrons", "neighbours": "O at 2.07, 2.22, 2.27 and 2.46 Å; nearest metal In at 2.87 Å", "from_the_defect_Å": 2.97, "in_the_perfect_film": "O at 2.00, 2.05, 2.09 and 2.10 Å; nearest metal In at 3.40 Å", "moved_from_there_Å": 0.49, "s_electrons_gained_in_r²SCAN": 0.12, "initial-state_shift_in_r²SCAN_eV": 0.2, "of_which_the_change_from_the_perfect_film_eV": -0.2, "shift_with_the_hole_eV": {"r²SCAN": -0.37, "LAK": -0.4, "HSE06": -0.43}}, {"line": "In 3d of atom 3", "is": "a metal with a share of the trapped electrons", "neighbours": "O at 2.09, 2.12, 2.19 and 2.22 Å; nearest metal In at 2.87 Å", "from_the_defect_Å": 4.29, "in_the_perfect_film": "O at 2.04, 2.06, 2.14, 2.18 and 2.20 Å; nearest metal Zn at 3.02 Å", "moved_from_there_Å": 0.38, "s_electrons_gained_in_r²SCAN": 0.07, "initial-state_shift_in_r²SCAN_eV": 0.02, "of_which_the_change_from_the_perfect_film_eV": 0.0, "shift_with_the_hole_eV": {"r²SCAN": -0.46, "LAK": -0.52, "HSE06": -0.51}}], "other_atoms_within_4_Å": {"columns": "the atom (and its neighbours), its distance from the defect in Å, its initial-state shift in r²SCAN, and the change in that from the perfect film, in eV", "rows": ["O 115 (In2Zn) 1.73 -0.32 0.16", "Zn 49 (4 O) 2.53 0.08 -0.44", "In 21 (5 O) 2.85 -0.09 0.15", "O 146 (In3Zn) 2.87 0.20 -0.23", "In 14 (6 O) 3.06 0.27 -0.01", "O 74 (InGaZn) 3.12 -0.42 0.12", "Zn 43 (5 O) 3.19 -0.27 0.00", "O 94 (In3) 3.19 -0.57 0.01", "In 18 (4 O) 3.36 -0.24 0.08", "O 98 (In2Zn) 3.41 -0.17 -0.15", "O 78 (InZn3) 3.45 0.29 -0.19", "In 9 (5 O, was 6 O) 3.45 -0.42 0.12", "O 139 (In2GaZn) 3.51 -0.15 0.08", "Zn 47 (4 O) 3.63 -0.08 -0.05", "O 100 (InZn3) 3.85 -0.28 -0.14", "Zn 42 (4 O) 3.88 0.06 0.00", "O 75 (GaZn2) 3.97 -0.02 -0.06"]}, "initial-state_shifts_in_r²SCAN_of_the_cell's_90_O_other_than_a_hydroxyl's": {"mean_change_from_the_perfect_film_of_the_9_within_4_Å_eV": -0.04, "greatest_eV": {"here": 0.6, "at_the_same_sites_in_the_perfect_film": 0.73}, "number_over_+0.8_eV": {"here": 0, "at_the_same_sites_in_the_perfect_film": 0}}, "rough_addition_to_the_shifts_beside_the_defect_if_it_were_alone,_with_no_background_or_free_carriers,_as_a_point_charge_in_the_film's_calculated_static_permittivity_eV": -0.2, "mean_seconds_for_one_hole_on_16_vCPUs,_with_the_last_two_starting_from_r²SCAN's_orbitals": {"the start in PBEsol": 271, "r²SCAN": 427, "LAK": 590, "HSE06": 3009}, "run_times": ["r²SCAN ground state, with core levels and field gradients, in VASP, 2 runs (161 to 162 atoms): 481 to 549 s each on 16 vCPUs (AMD EPYC, Intel Xeon).", "single points with a core hole in r²SCAN, then LAK, then HSE06, in VASP, 3 runs (162 atoms): 2,719 to 5,168 s each on 16 vCPUs (AMD EPYC).", "LAK ground state, with core levels and field gradients, in VASP (162 atoms): 520 s on 16 vCPUs (AMD EPYC).", "HSE06 ground state, with core levels and field gradients, in VASP (162 atoms): 3,805 s on 16 vCPUs (AMD EPYC)."]}